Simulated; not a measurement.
{"formula": "LiCuP2O6", "space_group": "C2/c", "property": "band gap", "method": {"name": "HSE06, without phonons or spin–orbit coupling, but for the values that name the coupling", "program": "dft", "known_error": "In our tests on crystals other than halides to which it gave 4 to 6 eV, HSE06 missed 14 measured band gaps by 0.4 eV on average, nearly always too narrow, and 28 edges of absorption by as much, either way."}, "notes": ["Coordinates of k are in the reciprocal axes of the conventional cell.", "The remaining notes are on the crystal's structure and ground state.", "r²SCAN binds monovalent Cu in oxides too weakly against divalent Cu and the metal, by about 0.1 eV for each Cu atom in our test against measurement. So it makes Cu₂O unstable against CuO and Cu, though the real one is stable."], "caution": "The crystal's structure or ground state is in some doubt; see the notes after the results.", "values": {"band_gap_eV": 4.08, "gap_type": "indirect", "valence_top_at": "zone-boundary point k = (0, 1, 0)", "conduction_bottom_at": "Γ", "least_direct_gap_eV": 4.27, "least_direct_gap_at": "Γ", "band_gap_with_spin_orbit_eV": 4.06}, "structure": {"cell": {"a": 10.274, "b": 10.638, "c": 4.702, "beta": 111.28}, "sites": [["Li", "4e", 0, 0.2301, 0.25], ["Cu", "4e", 0, 0.9023, 0.25], ["P", "8f", 0.2134, 0.4143, 0.7431], ["O", "8f", 0.1213, 0.3081, 0.6009], ["O", "8f", 0.1304, 0.1061, 0.1516], ["O", "8f", 0.1748, 0.4646, 0.0228]], "relaxed_in": "r²SCAN", "starting_structure": "a calculated one from the Materials Project"}, "ground_state": {"method": "r²SCAN", "program": "dft", "energy_above_hull_meV_per_atom": 69, "band_gap_eV": 2.55, "magnetic_order": "none"}, "notes_on_the_results": {"notes": ["The gap with spin–orbit coupling is HSE06's, less the 0.02 eV that the coupling takes from the gap in r²SCAN on this structure.", "The remaining notes are on the crystal's structure and ground state.", "Learned potentials relaxed some other structures of this formula and put them higher, and DFT didn't calculate them, so one may still be lower."]}, "run_times": {"this_property": ["HSE06 single point with band energies (20 atoms, 36 k-points, bands at 4 k-points): 31 s on 16 vCPUs (Intel Xeon).", "r²SCAN+SOC single point with band energies (20 atoms, 36 k-points, with a search for the band edges over many further k-points): 13 s on 16 vCPUs (Intel Xeon).", "Together these used 12 vCPU-minutes.", "Of these, the runs added for a study of the band edges with spin–orbit coupling (methods run: r²SCAN+SOC) used 3.5 vCPU-minutes.", "A calculation may also rest on runs that weren't added for it."]}}